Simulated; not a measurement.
{"formula": "Cs3ZrF7", "space_group": "Cm", "property": "spin–orbit splittings at the band edges", "method": {"name": "r²SCAN with spin–orbit coupling", "program": "dft", "known_error": "In our tests on 11 semiconductors with no atom heavier than tellurium, r²SCAN's split-off energies were typically 5% under the measured ones (in Carrier and Wei, arXiv:cond-mat/0403409), while its gaps are usually too narrow, and its spin splittings have had only one test against measurement (Sakano et al., arXiv:1205.3005)."}, "notes": ["The bands, and so the gap, were made self-consistent with spin–orbit coupling, with no atom moved.", "Coordinates of k are in the reciprocal axes of the conventional cell.", "The remaining notes are on the crystal's structure and ground state.", "The gap of a halide in r²SCAN is typically 25 to 35% too narrow, by our tests."], "structure": {"cell": {"a": 9.739, "b": 9.192, "c": 7.174, "beta": 131.11}, "sites": [["Cs", "2a", 0, 0, 0], ["Cs", "4b", 0.0069, 0.2595, 0.5428], ["Zr", "2a", 0.54, 0, 0.0859], ["F", "2a", 0.3715, 0, 0.164], ["F", "2a", 0.7038, 0, 1.0018], ["F", "2a", 0.7894, 0, 0.4603], ["F", "4b", 0.1, 0.2862, 0.2191], ["F", "4b", 0.3664, 0.1358, 0.7836]], "relaxed_in": "r²SCAN", "starting_structure": "a calculated one from the Alexandria database"}, "values": {"r²SCAN_gap_without_the_coupling_eV": 6.38, "r²SCAN_gap_with_the_coupling_eV": 6.38, "valence_top_at": "near k = (0.01, 0.96, −0.01)", "conduction_bottom_at": "Γ", "valence_spin_splitting_meV": 1, "valence_spin_splitting_coefficient_α_eV_Å": "under 0.05", "conduction_spin_splitting_meV": 0, "conduction_spin_splitting_coefficient_α_eV_Å": "under 0.05"}, "ground_state": {"method": "r²SCAN", "program": "dft", "energy_above_hull_meV_per_atom": 7, "magnetic_order": "none"}, "notes_on_the_results": {"notes": ["Without the coupling, neither edge is a threefold level that lies clear of the other bands, so no split-off energy is given.", "Spins at the valence edge: the band's two branches lie 1.2 meV apart. The edge lies 0.031 Å⁻¹ from the zone-boundary point k = (0, 1, 0), where time reversal makes them meet, and under 1 meV higher than the band there. Near that point they have no splitting that is linear in k, or one with a coefficient under 0.05 eV Å. The fit gives about 0.021, which is too small to be resolved here.", "Spins at the conduction edge: the band's two branches lie within 1 meV of each other. Near Γ they have no splitting that is linear in k, or one with a coefficient under 0.05 eV Å. The fit gives about 0.024, which is too small to be resolved here."]}, "run_times": {"this_property": ["r²SCAN+SOC single point with band energies (11 atoms, 45 k-points, with a search for the band edges over many further k-points): 64 s on 16 vCPUs (Intel Xeon)."]}}